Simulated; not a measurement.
{"step": "Si2H6* → 2 SiH3*", "covered_by": "N(CH3)2*, 6 in the cell, or 3.9 a nm²", "face": "TaSi₂(10-12)", "about": "Part of a network of reactions for the thermal atomic layer deposition of TaSi2 on itself. The slab was cut from the crystal at rev-vdW-DF2's lattice (a = 4.800, c = 6.586 Å), and is 7.6 Å thick, with its lowest 52% of atoms held and Si outermost. In rev-vdW-DF2 it had the lowest surface energy of 24 endings of 6 low-index faces that aren't polar, each in its smallest cell, at chemical potentials midway between those of the film's equilibria with its two neighbouring solids. In rev-vdW-DF2's tests of this slab with Cl, CO and an adatom, a finer k-mesh than the energies' moved an energy of adsorption by up to 0.009 eV (0.6%), a wider cell (where the site was the same) by 0.01 eV (0.7%), and more held layers by 0.06 eV (3.8%), where the percentages are of those energies' mean size.", "method": "Plane-wave PAW DFT in our DFT code. rev-vdW-DF2 made the structures and vibrations, from starts that learned potentials proposed, and r²SCAN+rVV10, optB88-vdW and RPBE are single points on those structures. optB88-vdW is close kin to rev-vdW-DF2, so their agreement shows little. RPBE has no dispersion, so it binds large fragments too weakly, to the slab and to each other. A star marks what is adsorbed. Energies are electronic, with no zero-point energy unless they say so. PET-MAD ran with D3 dispersion. The slab is Ta27Si60, with its lowest 45 atoms held, in a cell of 1.53 nm² by 25 Å, with a dipole correction. Its k-mesh is 2×2 shifted for structures and 3×3 shifted for energies, which are extrapolated from a Gaussian smearing of 0.2 eV. Each energy had a search for lower electronic states. rev-vdW-DF2's also tested for a magnet, and the other methods have spin only where it found one. In a bond or a structure the slab's atoms are marked (s) and the layer's (l), and z is from the slab's highest atom under the layer alone. Atoms count as bonded within 1.22 times the sum of their covalent radii plus 0.1 Å, and hollows of different stacking aren't told apart. Wavenumbers are with the slab held still, so by the reduced mass the stretch of a bond to one of its atoms is too low, by up to about half where that atom is much the lighter. The layer is held still too, so the stretch of a heavy atom's bond to one of its light atoms can be several times too low. The layer's copies are spectators, and whatever the equation names is added to them. Every structure has that same count, which stay whole on the slab but are arranged anew, and its energy is taken against the layer alone, as its own search arranged it, which needn't be the lowest way. What is added can squeeze the spectators into the rest of a small cell, which can cost more than on a wide face at this coverage. Only a metal atom that is added, bare or in a complex, may bond to spectators, and not if one of its ligands is their like. Any other bond to one counts as another species, and so as another step. Whether such a layer would form, or last at a process's temperature, isn't tested here. Each reactant and product is at its lowest found, in a cell of its own with the whole layer. But Si2H6* was sought by landing the free molecule, so a lower form may lie behind a barrier. A path may pass through such a form, and the values still count from the given one.", "the_layer_alone_in_rev-vdW-DF2": {"copies_by_their_bonds": {"N to 1 Si and 1 Ta": 3, "N to 1 Si": 3}}, "search": "The learned potential PET-MAD began 18 scans and 40 guesses with the bonds half made, tried tops in 64 further arrangements of the spectators, and refined the lowest. DFT tried 2 of its lowest paths, and a lower one may exist. Moves between sites, of the spectators too, are taken to be faster than the step.", "known_errors": ["Against 15 barriers of small molecules on Ru, Rh, Ir and NiAl, derived from measurements (three are those of functionals that match molecular beams, one of them RPBE), the mean absolute error was 0.41 eV (46% of the mean size) in rev-vdW-DF2, 0.50 (55%) in r²SCAN+rVV10, 0.35 (39%) in optB88-vdW and 0.16 (18%) in RPBE. On average rev-vdW-DF2 put the 7 from the gas 0.56 eV (77%) too low, the 5 splittings on the surface 0.29 eV (31%) too low and the 3 recombinations 0.28 eV (22%) too high. In rev-vdW-DF2, 29 differences between them of over 0.2 eV (0.87 on average) were 58% off, and 86% had the right sign. So rev-vdW-DF2 missed our pass mark (0.2 eV and 25%, with differences under 50% off and 85% right in sign). RPBE met it. Trends between faces are barely tested. No measured case had a halogen, a precursor or a large ligand, or was on Mo or a silicide.", "That check is of clean faces. Among spectators only two values were checked, water's binding among O on Ru and CO's barrier to burning among O on Rh (with 0.44 of a layer, against the measured 0.5), and the mean absolute error was 0.18 eV (20% of the mean size) in rev-vdW-DF2, 0.33 (37%) in r²SCAN+rVV10, 0.18 (21%) in optB88-vdW and 0.27 (30%) in RPBE. These are too few for a pass.", "A lower arrangement may exist. A fragment that is no step's reactant has seldom had such a start.", "Of 161 random states and tops on covered faces, a search twice as long from another seed found one lower by over 0.1 eV for 29 (18%), by 1.12 eV at most, and only a higher one for 25. It found one for 1 of the 2 that had none.", "In 14 random cases with no spin in the narrower cells, VASP's r²SCAN+rVV10 gave the saddles' heights over their two ends within 0.008 eV of this program's on average (1.0% of their mean size), and 0.04 eV at worst."], "outcome": "On the lowest proposed path DFT couldn't converge this step's saddle, so the barrier is only an estimate, which may be too high or too low. The top is no stationary point: DFT relaxed it with its reacting coordinates held where PET-MAD's path was highest, and with springs on any other bond within the adsorbate that was about to part. ", "reaction_energy_eV": {"covered": {"rev-vdW-DF2": -0.54, "r²SCAN+rVV10": -0.75, "optB88-vdW": -0.1, "RPBE": 0.24, "range": "0.99 eV, 243% of their mean size (0.65 eV without RPBE)", "signs": "differ, but only by RPBE's"}, "clean": {"rev-vdW-DF2": -0.48, "r²SCAN+rVV10": -0.48, "optB88-vdW": -0.61, "RPBE": -0.42}}, "in_rev-vdW-DF2": {"apart": {"Si2H6*": "it lies clear of the slab", "SiH3*": "Si to 2 Si and 2 Ta; H to 1 Ta (×2)"}, "at_the_top": {"bonds_to_the_slab_Å": {"Si1–Si(s)": [2.34, 2.91], "Si1–Ta(s)": [2.78], "H2–Ta(s)": [1.94], "Si5–Ta(s)": [2.57, 2.64], "Si5–Si(s)": [2.66, 2.69], "H7–Ta(s)": [1.87], "H8–Ta(s)": [1.86]}, "own_bonds_Å": {"Si1–H2": 1.62, "Si1–H3": 1.5, "Si1–H4": 1.5, "Si1–Si5": 2.82, "Si5–H6": 1.51, "Si5–H7": 1.77, "Si5–H8": 1.77}, "bader_charge_e": -0.83, "bader_charges_e": {"Si1": 1.63, "H2": -0.62, "H3": -0.63, "H4": -0.64, "Si5": 1.06, "H6": -0.62, "H7": -0.5, "H8": -0.5}, "work_function_eV": {"the_layer_alone": 3.4, "with_it": 3.57}, "wavenumbers_cm-1": "43 172 194 233 291 312 427 474 506 564 571 643 656 674 940 942 982 1347 1410 1578 1588 2036 2050 2091", "to_the_nearest_spectators_Å": ["H2–H(l) 1.87", "H3–H(l) 1.89", "H3–H(l) 1.98"], "structure_Å": "Si1 0.00 0.00 1.14; H2 -1.00 -1.09 0.46; H3 -1.06 0.76 1.88; H4 0.66 -0.78 2.24; Si5 2.69 0.70 0.67; H6 2.79 0.94 2.16; H7 2.98 2.44 0.48; H8 4.27 -0.09 0.83; Ta(s) -0.40 -1.11 -1.38; Si(s) 0.50 1.45 -0.63; Si(s) 1.91 -1.69 -0.26; Ta(s) 2.87 2.35 -1.39; Ta(s) 4.24 -0.48 -0.99; H(l) -1.32 -2.73 1.31; H(l) -2.75 0.28 2.59; H(l) -1.41 2.70 1.69"}}, "notes": ["On the clean face's lowest proposed path DFT found no saddle, as it only falls towards the products, so there is no top to compare.", "Si2H6* is bound differently on the clean face (Si to 1 Si and 2 Ta; H to 1 Ta; Si to 1 Si and 1 Ta; H to 1 Si), so the two faces' values are of unlike states.", "Where a top lies below the reactants or the products, the barrier is only the rise to the higher of those.", "In RPBE the reactant lies above the free molecule at this structure, so barriers and rates from that state mean little there."], "doubts": ["The barrier to getting through the layer from the gas has no estimate here, and may be what limits this step.", "Some of these results are doubtful; see the notes after them."], "notes_on_the_results": {"doubts": ["In rev-vdW-DF2 1 of 5 starts of Si2H6* didn't stay as they were. The lowest of those became SiH3SiH2* + H*, 0.22 eV above the given state, which may be short-lived.", "On PET-MAD 13 of 40 starts of Si2H6* on the clean face broke up, so it may split as it lands. Its state is only the lowest that stayed whole.", "SiH3*, with the layer, moves an atom of the slab by about 0.87 Å, so it doesn't simply lie on the face as that was cut."]}, "run_times": ["a search for a fragment's layers with the learned potential PET-MAD (195 atoms): 5,855 s on 16 vCPUs (Intel Xeon).", "anneals by molecular dynamics, and relaxations with a learned potential, and not DFT (141 atoms): 106 s on one shared H100.", "relaxations with a learned potential, and not DFT (141 atoms): 1 s on one shared H100.", "rev-vdW-DF2 relaxation of a slab in our DFT code, 5 runs (141 atoms): 194 to 382 s each on 16 vCPUs (AMD EPYC, Intel Xeon).", "rev-vdW-DF2 single point on a slab in our DFT code, with a search for lower electronic states, 3 runs (141 to 149 atoms): 39 to 947 s each on 16 vCPUs (AMD EPYC, Intel Xeon).", "a search for a fragment's poses with the learned potential PET-MAD (95 atoms): 487 s on 16 vCPUs (AMD EPYC).", "a search for a step's saddles with the learned potential PET-MAD, 2 runs (95 to 149 atoms): 981 to 5,212 s each on 16 vCPUs (AMD EPYC, Intel Xeon).", "a search for a fragment's poses among spectators with the learned potential PET-MAD (149 atoms): 1,075 s on 16 vCPUs (Intel Xeon).", "rev-vdW-DF2 search for a saddle and its ends in our DFT code, with the learned potential PET-MAD choosing the steps (149 atoms): 3,718 s on 16 vCPUs (Intel Xeon).", "r²SCAN+rVV10 single point on a slab in our DFT code, with a search for lower electronic states, 2 runs (141 to 149 atoms): 370 to 523 s each on 16 vCPUs (AMD EPYC, Intel Xeon).", "optB88-vdW single point on a slab in our DFT code, with a search for lower electronic states, 2 runs (141 to 149 atoms): 107 to 157 s each on 16 vCPUs (AMD EPYC, Intel Xeon).", "RPBE single point on a slab in our DFT code, with a search for lower electronic states, 2 runs (141 to 149 atoms): 67 to 116 s each on 16 vCPUs (AMD EPYC).", "rev-vdW-DF2 force constants of an adsorbate by finite differences in our DFT code, 2 runs (149 atoms): 431 to 742 s each on 16 vCPUs (AMD EPYC, Intel Xeon)."]}